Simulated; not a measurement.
{"formula": "TiNiP2", "space_group": "Pnma", "property": "band gap", "method": {"name": "HSE06, without phonons or spin–orbit coupling", "program": "dft", "known_error": "In our tests HSE06 closed several narrow gaps, of up to 0.3 eV, and an optical one of 0.75 eV. A zero can also be false where the real crystal has a lower symmetry."}, "values": {"band_gap_eV": 0.0}, "structure": {"cell": {"a": 5.227, "b": 3.309, "c": 12.229}, "sites": [["Ti", "4c", 0.018, 0.25, 0.1695], ["Ni", "4c", 0.0156, 0.25, 0.4143], ["P", "4c", 0.1377, 0.25, 0.694], ["P", "4c", 0.1856, 0.25, 0.964]], "relaxed_in": "r²SCAN", "starting_structure": "a calculated one from the Alexandria database"}, "ground_state": {"method": "r²SCAN", "program": "dft", "energy_above_hull_meV_per_atom": 60, "band_gap_eV": 0.0, "magnetic_order": "none"}, "run_times": {"this_property": ["HSE06 single point with band energies (16 atoms, 80 k-points, bands at 11 k-points): 2.5 min on 16 vCPUs (AMD EPYC)."]}}